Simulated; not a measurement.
{"formula": "Mg2SiTe4", "space_group": "Pnma", "property": "electric field gradients and quadrupole couplings", "method": {"name": "r²SCAN+rVV10", "program": "dft", "known_error": "In our tests on 74 crystals, 83 quadrupole couplings of various elements lay typically 10% from the measured ones, and within 25% four times in five, though small ones can be far off."}, "notes": ["The gradients are for atoms at rest. Vzz is the tensor's principal value of largest size. A coupling is the size of eQVzz/h, for the isotope's tabulated quadrupole moment Q (Stone, IAEA, INDC(NDS)-0833, 2021). A site's number counts its element's sites in the structure's order.", "Spin–orbit coupling is left out, which can move the gradients at and beside Te. In our tests it moved some heavy elements' by next to nothing, and Bi's in Bi₂Se₃ by over half.", "The remaining notes are on the crystal's structure and ground state.", "The gap in r²SCAN+rVV10 is typically 20 to 30% too narrow, by our tests.", "With spin–orbit coupling a gap in r²SCAN+rVV10 is usually too narrow, so it needn't be nearer the real one than the gap without."], "caution": "The crystal's structure or ground state is in some doubt; see the notes after the results.", "structure": {"cell": {"a": 14.482, "b": 8.445, "c": 6.802}, "sites": [["Mg", "4a", 0, 0, 0], ["Mg", "4c", 0.2328, 0.25, 0.495], ["Si", "4c", 0.4125, 0.25, 0.9035], ["Te", "4c", 0.072, 0.25, 0.7475], ["Te", "4c", 0.408, 0.25, 0.2701], ["Te", "8d", 0.1688, 0.5165, 0.2456]], "relaxed_in": "r²SCAN+rVV10", "starting_structure": "a guess, made by putting other elements into another crystal's structure, and relaxing or resizing it with learned potentials"}, "values": {"sites": {"Mg1": {"Vzz_1e21_V_per_m2": -0.28, "asymmetry": 0.77, "Vzz_axis": "towards a neighbouring Te", "isotope": "25Mg", "quadrupole_coupling_size_MHz": 1.36, "highest_NQR_line_MHz": 0.372}, "Mg2": {"Vzz_1e21_V_per_m2": 0.179, "asymmetry": 0.36, "Vzz_axis": "at 88° to its shortest bond (to Te)", "isotope": "25Mg", "quadrupole_coupling_size_MHz": 0.861, "highest_NQR_line_MHz": 0.252}, "Si": {"Vzz_1e21_V_per_m2": -0.36, "asymmetry": 0.3}, "Te1": {"Vzz_1e21_V_per_m2": 45.5, "asymmetry": 0.35}, "Te2": {"Vzz_1e21_V_per_m2": 49.0, "asymmetry": 0.18}, "Te3": {"Vzz_1e21_V_per_m2": 44.5, "asymmetry": 0.22}}}, "ground_state": {"method": "r²SCAN+rVV10", "program": "dft", "energy_above_hull_meV_per_atom": 10, "magnetic_order": "none"}, "notes_on_the_results": {"notes": ["The remaining notes are on the crystal's structure and ground state.", "The ground state's band edges weren't searched for again with spin–orbit coupling, so its gap with that may be too wide."]}, "run_times": {"this_property": ["r²SCAN+rVV10 single point with electric field gradients (28 atoms, 48 k-points): 25 s on 16 vCPUs (AMD EPYC)."]}}